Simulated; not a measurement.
{"formula": "MgAl6O10", "space_group": "Cm", "property": "spin–orbit splittings at the band edges", "method": {"name": "r²SCAN with spin–orbit coupling", "program": "dft", "known_error": "In our tests on 11 semiconductors with no atom heavier than tellurium, r²SCAN's split-off energies were typically 5% under the measured ones (in Carrier and Wei, arXiv:cond-mat/0403409), while its gaps are usually too narrow, and its spin splittings have had only one test against measurement (Sakano et al., arXiv:1205.3005)."}, "notes": ["The bands, and so the gap, were made self-consistent with spin–orbit coupling, with no atom moved.", "Coordinates of k are in the reciprocal axes of the conventional cell.", "The remaining notes are on the crystal's structure and ground state.", "The gap in r²SCAN is typically 20 to 30% too narrow, by our tests."], "caution": "The crystal's structure or ground state is in some doubt; see the notes after the results.", "values": {"r²SCAN_gap_without_the_coupling_eV": 2.8, "r²SCAN_gap_with_the_coupling_eV": 2.8, "valence_top_at": "Γ", "conduction_bottom_at": "Γ", "valence_spin_splitting_meV": 0, "valence_spin_splitting_coefficient_α_eV_Å": "under 0.05", "conduction_spin_splitting_meV": 0, "conduction_spin_splitting_coefficient_α_eV_Å": "under 0.05"}, "structure": {"cell": {"a": 9.771, "b": 5.671, "c": 23.144, "beta": 98.2}, "sites": [["Mg", "2a", 0.002, 0, -0.0005], ["Mg", "2a", 0.0589, 0, 0.1564], ["Mg", "2a", 0.2465, 0, 0.7381], ["Mg", "2a", 0.6519, 0, 0.9483], ["Al", "2a", 0.1119, 0, 0.3705], ["Al", "2a", 0.1279, 0, 0.8706], ["Al", "2a", 0.1983, 0, 0.5992], ["Al", "2a", 0.327, 0, 0.9741], ["Al", "2a", 0.3267, 0, 0.4762], ["Al", "2a", 0.3969, 0, 0.2016], ["Al", "2a", 0.4546, 0, 0.3493], ["Al", "2a", 0.5302, 0, 0.0753], ["Al", "2a", 0.5982, 0, 0.7932], ["Al", "2a", 0.7201, 0, 0.6651], ["Al", "2a", 0.7368, 0, 0.1772], ["Al", "2a", 0.792, 0, 0.3972], ["Al", "2a", 0.8458, 0, 0.5413], ["Al", "2a", 0.922, 0, 0.7653], ["Al", "4b", 0.0717, 0.2561, 0.4767], ["Al", "4b", 0.176, 0.2486, 0.2755], ["Al", "4b", 0.2774, 0.2524, 0.0753], ["Al", "4b", 0.3735, 0.2454, 0.8706], ["Al", "4b", 0.4713, 0.2489, 0.6652], ["O", "2a", 0.0511, 0, 0.7164], ["O", "2a", 0.0917, 0, 0.2377], ["O", "2a", 0.1705, 0, 0.5205], ["O", "2a", 0.1967, 0, 0.025], ["O", "2a", 0.2706, 0, 0.3276], ["O", "2a", 0.2765, 0, 0.8258], ["O", "2a", 0.3768, 0, 0.1197], ["O", "2a", 0.375, 0, 0.6289], ["O", "2a", 0.4572, 0, 0.917], ["O", "2a", 0.4744, 0, 0.43], ["O", "2a", 0.5716, 0, 0.7161], ["O", "2a", 0.5837, 0, 0.2246], ["O", "2a", 0.6683, 0, 0.5169], ["O", "2a", 0.6812, 0, 0.0302], ["O", "2a", 0.7631, 0, 0.3213], ["O", "2a", 0.7832, 0, 0.8205], ["O", "2a", 0.8628, 0, 0.1202], ["O", "2a", 0.8729, 0, 0.6212], ["O", "2a", 0.9713, 0, 0.9097], ["O", "2a", 0.9821, 0, 0.4258], ["O", "4b", 0.0199, 0.2365, 0.8204], ["O", "4b", 0.0418, 0.2526, 0.3294], ["O", "4b", 0.1255, 0.2498, 0.6287], ["O", "4b", 0.1338, 0.2749, 0.1193], ["O", "4b", 0.2174, 0.23, 0.4275], ["O", "4b", 0.2326, 0.2238, 0.9171], ["O", "4b", 0.3094, 0.2512, 0.2208], ["O", "4b", 0.3323, 0.2821, 0.7165], ["O", "4b", 0.4183, 0.2208, 0.0248], ["O", "4b", 0.4215, 0.2467, 0.5168]], "relaxed_in": "r²SCAN", "starting_structure": "a calculated one from the Materials Project"}, "ground_state": {"method": "r²SCAN", "program": "dft", "energy_above_hull_meV_per_atom": 49, "magnetic_order": "none"}, "notes_on_the_results": {"notes": ["Without the coupling, neither edge is a threefold level that lies clear of the other bands, so no split-off energy is given.", "Spins at the valence edge: the band's two branches lie within 1 meV of each other. Near the zone-boundary point k = (0, 0, 0.5) they have no splitting that is linear in k, or one with a coefficient under 0.05 eV Å.", "Spins at the conduction edge: the band's two branches lie within 1 meV of each other. Near Γ they have no splitting that is linear in k, or one with a coefficient under 0.05 eV Å.", "The remaining notes are on the crystal's structure and ground state.", "Another structure of this formula, one from the Materials Project in space group Cm too but with its atoms arranged differently, lies 11 meV per atom below the crystal."]}, "run_times": {"this_property": ["r²SCAN+SOC single point with band energies (68 atoms, 16 k-points, with a search for the band edges over many further k-points): 4.2 min on 16 vCPUs (AMD EPYC)."]}}